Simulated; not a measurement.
{"formula": "SrAg", "space_group": "Pnma", "property": "orbital make-up of the electronic states", "method": {"name": "r²SCAN, with Löwdin's projections of the states", "program": "our DFT code", "known_error": "In our tests on 61 crystals, our DFT code and VASP agreed within 0.05 eV on a centre and 1 point on a share nine times in ten, but another choice of orbitals often changes a share by 10 to 60% of itself, and typically moves a centre by 0.1 eV, or by 0.3 for an early metal's d and 0.7 for a metal's p."}, "notes": ["Our DFT code projects the states on free atoms' orbitals, made orthogonal by Löwdin's method, and our own script averages over energy, so counts and shares are approximate.", "A shell's centre is the mean energy of the middle 80% of its filled states, over all its element's atoms, and its marks are the means around their 10% and 90% points. Its count includes its share of the bonds, so a formally empty shell has one too.", "Energies are from the Fermi level, and states are counted down to −12 eV. A shell may have gaps between its marks, so its centre is a mean and needn't be a level. Weight in a distant band can pull a mark far out, and the centre too.", "Densities of states are of both spins, and are converged to about 5%, except beside narrow peaks and in dips. Those at the Fermi level are averaged over about 0.1 eV, so beside a steep edge they take in its tail.", "The empty d shell of Sr is projected on for the shares, and not for the counts.", "The d shell of Sr is wide enough to take in part of the neighbours' states, so its weight at the Fermi level can be too high.", "The remaining notes are on the crystal's structure and ground state.", "A crystal with this formula and space group has been made, but this one began from another, predicted structure, and needn't have the same arrangement of atoms."], "caution": "Some of these results are doubtful; see the notes after them.", "structure": {"cell": {"a": 8.315, "b": 4.772, "c": 6.367}, "sites": [["Sr", "4c", 0.1805, 0.25, 0.1309], ["Ag", "4c", 0.0336, 0.25, 0.6193]], "relaxed_in": "r²SCAN", "starting_structure": "a calculated one from the Alexandria database"}, "values": {"filled_shells": {"Ag 4d": {"electrons_per_atom": 9.9, "centre_eV": -5.01, "lower_mark_eV": -5.5, "upper_mark_eV": -4.5}}, "states_at_the_fermi_level_per_eV_per_atom": 0.52, "mean_states_per_eV_per_atom_in_ranges_from_the_fermi_level": {"−1.5 to 0 eV": 0.34, "−0.3 to 0 eV": 0.53, "0 to 0.3 eV": 0.55, "0 to 1.5 eV": 0.86}, "shares_at_the_fermi_level_percent": {"Sr 4d": 57, "Ag 4d": 2, "the rest": 41}, "states_at_the_fermi_level_per_eV_per_atom_of_its_element": {"Sr 4d": 0.59, "Ag 4d": 0.024}}, "ground_state": {"method": "r²SCAN", "program": "our DFT code", "energy_above_hull_meV_per_atom": 0, "magnetic_order": "none"}, "notes_on_the_results": {"notes": ["Within 1.5 eV of the Fermi level the density of states, per eV and atom and averaged over about 0.1 eV, is highest (1.10) at the upper end of that range. Within 1.5 eV of the Fermi level it is lowest (0.032) at −1.35 eV.", "The rest of the states lies in shells that aren't named, such as most elements' outer s, or in no orbital, as between the atoms. At the Fermi level it is so large that the named shells are a poor description. Most metals' empty p shells aren't projected on, so their neighbours' counts and shares take in part of that weight."]}, "run_times": {"this_property": ["Our DFT code, r²SCAN single point with density of states, 2 runs (8 atoms, 240 k-points, 1,232-point k-mesh for the density of states): 20 to 28 s each on 16 vCPUs (AMD EPYC).", "Of these, the runs added for the analysis of the shells (methods run: r²SCAN) used 7.5 vCPU-minutes.", "Of these, the runs added for the analysis of the Fermi level (methods run: r²SCAN) used 5.3 vCPU-minutes.", "A calculation may also rest on runs that weren't added for it."]}}